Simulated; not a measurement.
{"formula": "NdEr3S6", "space_group": "P2_1/m", "property": "point defect", "of": {"defect": "Mg on Er's site", "site": ["Er", "2e", 0.1614, 0.25, 0.5868]}, "method": {"name": "r²SCAN supercell at one k-point, searched from several starting structures in PBEsol, corrected for its size, and set against HSE06's band edges", "program": "VASP 6.6.1, with our DFT code for the band edges and the permittivity, and pydefect 0.10.1 for the correction", "known_error": "Twenty-four acceptors' levels were 0.26 eV from measured ones on average, and mostly too deep; formation energies were 0.5 eV off for Schottky and Frenkel pairs, nearly all in halides, and a like calculation of neutral oxygen vacancies was 0.8 eV off."}, "notes": ["The remaining notes are on the crystal's structure and ground state.", "Nd and Er are calculated as trivalent, with their 4f electrons held in the core, so those moments and levels are left out. Their PAW files are pslibrary's, regenerated with an added f projector that was set by agreement with VASP.", "The gap in r²SCAN is typically 20 to 30% too narrow, by our tests."], "caution": "Some of these results are doubtful; see the notes after them.", "structure": {"cell": {"a": 10.992, "b": 3.952, "c": 11.262, "beta": 108.85}, "sites": [["Nd", "2e", 0.0492, 0.25, 0.1952], ["Er", "2e", 0.1614, 0.25, 0.5868], ["Er", "2e", 0.4412, 0.25, 0.3328], ["Er", "2e", 0.6801, 0.25, 0.0019], ["S", "2e", 0.1186, 0.25, 0.9635], ["S", "2e", 0.3944, 0.25, 0.5584], ["S", "2e", 0.4777, 0.25, 0.1117], ["S", "2e", 0.7343, 0.25, 0.7719], ["S", "2e", 0.8027, 0.25, 0.2513], ["S", "2e", 0.9182, 0.25, 0.5932]], "relaxed_in": "r²SCAN", "starting_structure": "a calculated one from the Materials Project"}, "values": {"host_band_gap_eV": 1.8, "stable_charges": [1, -1], "further_charges_may_be_stable": true, "transition_levels": [{"charges": "+1/-1", "above_valence_band_eV": 0.15, "below_conduction_band_eV": 1.65}], "formation_energy_with_fermi_level_at_valence_band_top_eV": {"+1": 0.99, "-1": 1.28}, "formation_energy_with_fermi_level_in_mid_gap_eV": 0.38, "growth_for_these_energies": {"favours_the_defect": "most", "chemical_potentials_from_elements_at_0_K_eV": {"Mg": -3.35, "Er": -6.04}, "in_equilibrium_with": ["elemental S", "solid MgS from the Materials Project", "solid NdS₂ from the Materials Project"]}}, "ground_state": {"method": "r²SCAN", "program": "our DFT code", "energy_above_hull_meV_per_atom": 0, "magnetic_order_without_4f_moments": "none"}, "notes_on_the_results": {"notes": ["Charges from +1 to −1 were calculated, in a supercell of 60 atoms whose images lie 11.0 Å apart. There, at one mean-value k-point, away from Γ, VASP relaxed eleven defect structures with PBEsol, and then, with r²SCAN, the best at each charge that the defect held. A relaxation stops, often at its first step in the second functional, once it is predicted to gain under 4 meV more in the first or 8 meV in the second, and that gain is counted. One that runs out of steps may have up to 50 meV left. The size correction (after Kumagai and Oba) uses a static permittivity of 14.3 to 16.9 by axis. Of three sites it is on the one that is lowest at a charge of −1, by 0.05 and 0.49 eV in PBEsol. Its other charges were started only there, and on another site its levels may differ.", "Aligned by the mean electrostatic potential, HSE06's valence-band top lies 0.36 eV below r²SCAN's, and its conduction-band bottom 0.11 eV above r²SCAN's, whose gap is 1.33 eV with the supercell's settings. The 4f electrons of Nd and Er are held in the core, so any band edge, level or trapping that they would bring is left out. Unless it is said below, a deep level stays put while those edges move, so its depth changes by that edge's shift.", "The level (+1/−1) takes more than one electron at once, but there the charge 0 lies 0.03 eV higher with its hole self-trapped (and its self-interaction taken out), so near that a negative U isn't shown.", "At a charge of −1, it has 6 S at 2.56 to 2.83 Å, where Er had 6 S at 2.63 to 2.76 Å. At a charge of +1, it has 5 S at 2.41 to 2.69 Å, where Er had 6 S at 2.63 to 2.76 Å (of which 1 S is now 3.06 Å away), and lies 0.5 Å off the site, and one S atom has moved 0.9 Å off its site, and two S have formed a bond of 2.14 Å.", "These further numbers aren't settled. The distortion that traps the hole costs 0.55 eV, so that its light would peak at 1.14 eV.", "With the Fermi level at the valence-band top, the formation energy is 1.16 eV at a charge of 0. By these runs that charge is never stable.", "With the Fermi level less than 0.52 eV below the conduction-band bottom its energy is below zero, so it would form until it had pushed the Fermi level back.", "The level (+1/−1) lies inside r²SCAN's own valence band, and would leave the gap if it moved with that edge to HSE06's. This Mg has no valence electron left to give once the defect's charge is −1, so at +1 the further holes are on the host's atoms. Only the nearest neighbours are listed, so longer bonds may be left out."]}, "run_times": {"this_property": ["Our DFT code, r²SCAN single point (20 atoms, 24 k-points): 19 s on 4 vCPUs (Intel Xeon).", "Our DFT code, HSE06 single point (20 atoms, 48 k-points): 1.9 min on 32 vCPUs (AMD EPYC).", "Our DFT code, r²SCAN single point with band energies (20 atoms, 48 k-points, bands at 4 k-points): 24 s on 4 vCPUs (Intel Xeon).", "Our DFT code, r²SCAN DFPT Γ-point phonons, permittivity and Born charges with their ground state (20 atoms, 48 k-points, 336-point k-mesh for the field's response in a reduced basis): 34 min on 16 vCPUs (Intel Xeon).", "pydefect, finite-size charge corrections, 17 runs: 2 to 5 s each on 4 vCPUs (AMD EPYC), summing to 42 s.", "Its runs, timed or not, include those on the perfect crystal, and any on an element, but not those behind its hull of competing phases."]}}